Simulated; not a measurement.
{"material": "P4₂/mnm CrO₂(101) on P-3m1 ZrTe₂(0001)", "family": "joints between two conductors", "design": {"substrate": "ZrTe2", "film": "CrO2", "fit": 1}, "method": "One abrupt interface between two stoichiometric slabs in vacuum, at 0 K, with the film strained to the substrate. Indices are on the axes of each space group's standard setting. Each crystal was relaxed beforehand in r²SCAN+rVV10 in VASP. The learned potential PET-MAD ranked its faces and endings, and with D3 chose the arrangement, and but for magnetic metals and some other magnets set the film's thinning and inner displacements and each slab's far face, which DFT holds as they are. r²SCAN+rVV10 in our DFT code (PAW, 480 eV, dipole correction) relaxed up to 6 Å on each side of the interface, and the same atoms of each slab alone, for up to three pairs of endings. The values are those of the pair with the highest work of separation less the cost of its two cuts, which is the potential's less what the bare slabs gain in DFT.", "check_against_measurements": {"summary": "The works were compared with published values for 30 pairs. The 6 pairs of solid elements, whose values rest on estimated surface energies, were 0.27 J/m² off (root mean square), but the 24 of a metal on a carbide, nitride or boride, mostly measured as liquid drops and then raised by 28% (the median by which the solid metals' calculated surface energies exceed their liquids' measured surface tensions), were 1.3 J/m² too high on average, and their differences hardly beat predicting none (1.15 against 1.26 J/m²). The work functions of 41 faces, nearly all of elements, were 0.31 eV off, and 0.11 eV too low on average. Works between other compounds, and the distance, are unchecked. About a fifth of the library was added after this comparison: most of its magnets, ordered alloys and semimetals, every crystal of over 24 atoms, and those with Pr, Nd or a noble gas.", "properties": {"work of separation": {"bar": "missed, with an error in a change of 1.18 J/m², against a bar of 0.45 and 1.44 for predicting no change", "least_change_taken_as_resolved": "1.45 J/m²"}, "contact potential": {"bar": "missed, with an error in a change of 0.41 eV, against a bar of 0.30 and 0.82 for predicting no change", "least_change_taken_as_resolved": "0.45 eV"}}}, "warnings": ["r²SCAN often makes a magnetic metal's moments too large, as it may CrO₂'s.", "Nothing tests how far the two crystals would react in time, or whether this interface could be grown. Other faces, endings or oxygen contents can give very different values."], "caution": "Some of these results are doubtful; see the notes after them.", "substrate": {"formula": "ZrTe2", "space_group": "P-3m1", "lattice_lengths_A": [3.989, 3.989, 6.779], "face": "(0001)", "cells_in_the_ending": 1, "outer_planes_before_relaxing": "Te, Zr at 1.8 Å", "on_the_relaxed_bare_face": "each element's outermost atom lies at a depth of 0.0 Å for Te and 1.8 Å for Zr", "bare_work_function_eV": 5.02}, "film": {"formula": "CrO2", "space_group": "P4_2/mnm", "lattice_lengths_A": [4.406, 4.406, 2.914], "face": "(101)", "cells_in_the_ending": 1, "outer_planes_before_relaxing": "O₂, Cr₂ at 0.7 Å, O₂ at 1.5 Å, O₂ at 2.4 Å", "on_the_relaxed_bare_face": "each element's outermost atom lies at a depth of 0.0 Å for O and 0.7 Å for Cr", "note": "The lattice lengths are the unstrained crystal's, and the bare levels the strained film's.", "bare_work_function_eV": 5.9}, "fit": "4 cells of CrO₂(101) on 7 of ZrTe₂(0001), with [12-1] along [5-4-10], in 96.4 Å² and 162 atoms; the film is strained by +3.7% and −0.1% in the plane and −2.0% along its normal", "values": {"work_of_separation_J_per_m2": 0.34, "shortest_distance_across_A": 2.98, "contact_potential_eV": 0.89}, "standard_errors": {}, "definitions": {"work_of_separation_J_per_m2": "The energy to part the interface into two relaxed slabs, with the film still strained.", "shortest_distance_across_A": "The shortest distance between an atom of the substrate and one of the film.", "contact_potential_eV": "The film's work function less the substrate's, on the bare faces that join."}, "search": ["the learned potential PET-MAD, with D3's dispersion, relaxed 32 placings, and has a work of separation of 0.49 J/m² for this one", "ZrTe₂ ends, before relaxing and in one cell of its face, in Te, Zr at 1.8 Å", "CrO₂ ends, before relaxing and in one cell of its face, in O₂, Cr₂ at 0.7 Å, O₂ at 1.5 Å, O₂ at 2.4 Å", "the potential has no spin, and was given V in place of Cr", "in the search, magnetic CrO₂ kept its bulk's structure throughout"], "other_endings": [], "bonding": "shortest distance across 2.98 Å (O–Te, the film's atom first); contacts within 1.17 times their covalent radii and 0.7 Å of both atoms' shortest: none", "magnetism": ["bulk CrO₂ is ferromagnetic, with 2.3 µB on Cr and 2.0 µB for each formula unit, which came lowest from 7 collinear starts in VASP's r²SCAN before it was relaxed, by 91 meV for each magnetic atom; longer and non-collinear orders weren't tried, and the real crystal's may differ", "in our DFT code's spheres, which differ from VASP's, its magnetic atoms nearest the interface have 1.6 to 1.8 µB on Cr, against 1.6 µB on Cr at the bare face; inside the slab they have 1.9 µB on Cr", "with spins started as in the bulk, the joined cell has 80.4 µB, and its parts 80.0"], "moments_of_the_structures_atoms_bohr_magnetons": [-0.0, 0.0, -0.0, -0.0, 0.0, -0.01, -0.0, 0.0, -0.0, -0.0, 0.0, -0.01, -0.0, 0.0, -0.0, -0.0, 0.01, -0.01, -0.0, 0.0, -0.0, -0.0, 0.0, -0.01, -0.0, 0.0, -0.0, -0.0, 0.01, -0.01, -0.0, 0.0, -0.0, -0.0, 0.0, -0.01, -0.0, 0.0, -0.0, -0.0, 0.01, -0.0, -0.34, -0.34, 1.97, 1.97, -0.08, -0.08, -0.12, -0.12, 1.86, 1.86, -0.12, -0.12, -0.11, -0.11, 1.88, 1.87, -0.12, -0.12, -0.1, -0.1, 1.9, 1.89, -0.1, -0.1, -0.08, -0.08, 1.69, 1.77, -0.16, -0.17, -0.34, -0.34, 1.97, 1.97, -0.08, -0.08, -0.12, -0.12, 1.86, 1.86, -0.12, -0.12, -0.11, -0.11, 1.87, 1.87, -0.12, -0.12, -0.1, -0.1, 1.89, 1.91, -0.1, -0.1, -0.08, -0.08, 1.65, 1.6, -0.16, -0.15, -0.34, -0.34, 1.97, 1.97, -0.08, -0.08, -0.12, -0.12, 1.86, 1.86, -0.12, -0.12, -0.11, -0.11, 1.87, 1.87, -0.12, -0.12, -0.1, -0.1, 1.9, 1.9, -0.1, -0.1, -0.08, -0.08, 1.6, 1.63, -0.16, -0.15, -0.34, -0.34, 1.97, 1.97, -0.08, -0.08, -0.12, -0.12, 1.86, 1.86, -0.12, -0.12, -0.11, -0.11, 1.88, 1.88, -0.12, -0.12, -0.1, -0.1, 1.9, 1.89, -0.1, -0.1, -0.08, -0.08, 1.74, 1.73, -0.16, -0.17], "structure": {"cell_A": [[-1.994, 10.362, 0.0], [-7.977, -6.908, 0.0], [0.0, 0.0, 38.4]], "symbols": "Te Zr Te Te Zr Te Te Zr Te Te Zr Te Te Zr Te Te Zr Te Te Zr Te Te Zr Te Te Zr Te Te Zr Te Te Zr Te Te Zr Te Te Zr Te Te Zr Te O O Cr Cr O O O O Cr Cr O O O O Cr Cr O O O O Cr Cr O O O O Cr Cr O O O O Cr Cr O O O O Cr Cr O O O O Cr Cr O O O O Cr Cr O O O O Cr Cr O O O O Cr Cr O O O O Cr Cr O O O O Cr Cr O O O O Cr Cr O O O O Cr Cr O O O O Cr Cr O O O O Cr Cr O O O O Cr Cr O O O O Cr Cr O O O O Cr Cr O O", "substrate_atoms": 42, "positions_from_the_learned_potential_A": [[-3.99, -2.31, 7.31], [-6.0, -3.47, 9.08], [-5.99, -1.16, 10.84], [-3.94, -2.3, 14.14], [-6.03, -3.45, 15.78], [-6.03, -1.14, 17.51], [-5.99, 1.15, 7.31], [-7.99, -0.02, 9.08], [-7.99, 2.3, 10.84], [-5.94, 1.15, 14.1], [-8.0, -0.03, 15.78], [-7.98, 2.27, 17.5], [-2.0, 1.15, 7.31], [-4.0, -0.02, 9.08], [-4.0, 2.3, 10.84], [-2.02, 1.14, 14.11], [-3.98, -0.01, 15.91], [-4.04, 2.33, 17.71], [-3.99, 4.6, 7.31], [-6.0, 3.44, 9.08], [-5.99, 5.75, 10.84], [-3.97, 4.62, 14.15], [-5.99, 3.47, 15.85], [-6.09, 5.79, 17.65], [-7.98, 4.6, 7.31], [-2.01, 10.35, 9.08], [-7.99, -4.61, 10.84], [-7.98, 4.58, 14.05], [-1.99, 10.29, 15.81], [-7.93, -4.69, 17.57], [-7.98, -2.31, 7.31], [-2.01, 3.44, 9.08], [-2.01, 5.75, 10.84], [-8.04, -2.35, 14.05], [-2.0, 3.39, 15.92], [-1.94, 5.71, 17.69], [-2.0, 8.05, 7.31], [-4.0, 6.89, 9.08], [-2.01, -1.16, 10.84], [-2.07, 8.0, 14.08], [-4.0, 6.87, 15.98], [-1.96, -1.14, 17.74], [-6.25, 0.68, 31.09], [-4.57, 2.77, 31.09], [-6.31, 2.45, 30.37], [-2.82, 2.45, 30.37], [-3.39, 0.77, 29.64], [-1.08, 2.14, 29.64], [-3.47, 3.08, 28.7], [-5.78, 1.72, 28.7], [-3.54, 4.86, 27.98], [-4.04, 1.4, 27.98], [-4.6, -0.28, 27.26], [-2.29, 1.08, 27.26], [-4.69, 2.03, 26.32], [-3.01, 4.12, 26.32], [-4.75, 3.81, 25.6], [-5.25, 0.35, 25.6], [-1.83, 2.12, 24.88], [-3.51, 0.03, 24.88], [-5.9, 0.98, 23.94], [-4.22, 3.07, 23.94], [-5.97, 2.75, 23.22], [-2.48, 2.75, 23.22], [-3.04, 1.07, 22.5], [-4.72, -1.02, 22.5], [-3.13, 3.38, 21.56], [-5.44, 2.02, 21.56], [-7.18, 1.7, 20.83], [-3.69, 1.7, 20.83], [-4.25, 0.02, 20.11], [-1.95, 1.38, 20.11], [-2.26, 4.14, 31.09], [-8.56, -0.68, 31.09], [-2.33, 5.91, 30.37], [-6.81, -1.0, 30.37], [-7.38, -2.68, 29.64], [-5.07, -1.32, 29.64], [-7.46, -0.37, 28.7], [-1.79, 5.17, 28.7], [-7.53, 1.4, 27.98], [-8.03, -2.05, 27.98], [-0.61, 3.17, 27.26], [-6.28, -2.37, 27.26], [-8.68, -1.42, 26.32], [-7.0, 0.67, 26.32], [-8.74, 0.35, 25.6], [-1.26, 3.81, 25.6], [-5.82, -1.33, 24.88], [-7.49, -3.42, 24.88], [-1.91, 4.44, 23.94], [-8.21, -0.38, 23.94], [-1.98, 6.21, 23.22], [-6.46, -0.7, 23.22], [-7.03, -2.38, 22.5], [-0.73, 2.44, 22.5], [-7.11, -0.07, 21.56], [-1.45, 5.48, 21.56], [-3.19, 5.16, 20.83], [-7.68, -1.75, 20.83], [-8.24, -3.43, 20.11], [-5.93, -2.07, 20.11], [-3.26, -2.77, 31.09], [-1.58, -0.68, 31.09], [-3.32, -1.0, 30.37], [-1.83, 9.36, 30.37], [-2.39, 7.68, 29.64], [-8.06, 2.14, 29.64], [-0.48, -0.37, 28.7], [-2.79, -1.73, 28.7], [-0.55, 1.4, 27.98], [-3.04, 8.31, 27.98], [-3.6, 6.63, 27.26], [-9.27, 1.08, 27.26], [-1.7, -1.42, 26.32], [-7.99, -6.24, 26.32], [-1.76, 0.35, 25.6], [-4.25, 7.26, 25.6], [-8.81, 2.12, 24.88], [-2.51, 6.94, 24.88], [-2.91, -2.47, 23.94], [-1.23, -0.38, 23.94], [-2.98, -0.7, 23.22], [-9.46, 2.75, 23.22], [-2.04, 7.98, 22.5], [-3.72, 5.89, 22.5], [-0.13, -0.07, 21.56], [-2.44, -1.43, 21.56], [-4.19, -1.75, 20.83], [-2.69, 8.61, 20.83], [-3.26, 6.93, 20.11], [-8.93, 1.38, 20.11], [-7.25, -6.23, 31.09], [-5.57, -4.14, 31.09], [-7.31, -4.46, 30.37], [-5.82, 5.91, 30.37], [-6.38, 4.23, 29.64], [-4.07, 5.59, 29.64], [-4.47, -3.82, 28.7], [-6.78, -5.19, 28.7], [-4.54, -2.05, 27.98], [-7.03, 4.86, 27.98], [-7.59, 3.17, 27.26], [-5.28, 4.54, 27.26], [-5.68, -4.88, 26.32], [-4.0, -2.78, 26.32], [-5.75, -3.1, 25.6], [-8.24, 3.81, 25.6], [-4.82, 5.58, 24.88], [-6.5, 3.49, 24.88], [-6.9, -5.93, 23.94], [-5.22, -3.84, 23.94], [-6.96, -4.15, 23.22], [-5.47, 6.21, 23.22], [-6.03, 4.53, 22.5], [-7.71, 2.44, 22.5], [-4.12, -3.52, 21.56], [-6.43, -4.89, 21.56], [-8.18, -5.21, 20.83], [-6.68, 5.16, 20.83], [-7.25, 3.48, 20.11], [-4.94, 4.84, 20.11]], "relaxed_positions_A": [[-3.99, -2.31, 7.31], [-6.0, -3.47, 9.08], [-5.99, -1.16, 10.84], [-3.98, -2.28, 14.05], [-6.01, -3.42, 15.77], [-6.01, -1.12, 17.52], [-5.99, 1.15, 7.31], [-7.99, -0.02, 9.08], [-7.99, 2.3, 10.84], [-5.97, 1.18, 14.02], [-7.99, 0.01, 15.76], [-7.99, 2.31, 17.5], [-2.0, 1.15, 7.31], [-4.0, -0.02, 9.08], [-4.0, 2.3, 10.84], [-2.03, 1.17, 14.04], [-4.0, 0.01, 15.83], [-4.02, 2.33, 17.62], [-3.99, 4.6, 7.31], [-6.0, 3.44, 9.08], [-5.99, 5.75, 10.84], [-4.0, 4.63, 14.06], [-6.01, 3.48, 15.8], [-6.03, 5.78, 17.58], [-7.98, 4.6, 7.31], [-2.01, 10.35, 9.08], [-7.99, -4.61, 10.84], [-7.99, 4.62, 14.01], [-2.01, 10.36, 15.77], [-7.97, -4.62, 17.54], [-7.98, -2.31, 7.31], [-2.01, 3.44, 9.08], [-2.01, 5.75, 10.84], [-8.02, -2.3, 14.01], [-2.01, 3.45, 15.84], [-1.98, 5.77, 17.59], [-2.0, 8.05, 7.31], [-4.0, 6.89, 9.08], [-2.01, -1.16, 10.84], [-2.04, 8.06, 14.02], [-4.01, 6.91, 15.85], [-1.99, -1.12, 17.62], [-6.21, 0.67, 31.18], [-4.53, 2.76, 31.18], [-6.28, 2.44, 30.46], [-2.79, 2.44, 30.46], [-3.35, 0.76, 29.74], [-1.04, 2.12, 29.74], [-3.44, 3.07, 28.8], [-5.75, 1.71, 28.8], [-3.5, 4.84, 28.08], [-4.0, 1.39, 28.08], [-4.57, -0.29, 27.36], [-2.26, 1.07, 27.36], [-4.65, 2.02, 26.42], [-2.97, 4.11, 26.42], [-4.72, 3.79, 25.7], [-5.22, 0.34, 25.7], [-1.84, 2.12, 24.98], [-3.47, -0.02, 24.98], [-5.84, 0.95, 24.01], [-4.2, 3.08, 24.0], [-5.92, 2.68, 23.31], [-2.5, 2.75, 23.31], [-3.07, 1.03, 22.63], [-4.72, -1.1, 22.65], [-3.09, 3.36, 21.57], [-5.41, 1.98, 21.57], [-7.35, 1.72, 21.02], [-3.65, 1.48, 20.98], [-4.21, -0.11, 20.28], [-1.98, 1.37, 20.27], [-2.23, 4.12, 31.18], [-8.52, -0.7, 31.18], [-2.29, 5.9, 30.46], [-6.78, -1.01, 30.46], [-7.34, -2.69, 29.74], [-5.03, -1.33, 29.74], [-7.43, -0.38, 28.8], [-1.76, 5.16, 28.8], [-7.49, 1.39, 28.08], [-7.99, -2.06, 28.08], [-0.58, 3.16, 27.36], [-6.25, -2.38, 27.36], [-8.64, -1.43, 26.42], [-6.96, 0.66, 26.42], [-8.71, 0.34, 25.7], [-1.23, 3.79, 25.7], [-5.83, -1.33, 24.98], [-7.46, -3.48, 24.99], [-1.85, 4.4, 24.01], [-8.2, -0.36, 24.01], [-1.94, 6.13, 23.32], [-6.5, -0.69, 23.31], [-7.08, -2.41, 22.66], [-0.73, 2.34, 22.65], [-7.1, -0.08, 21.57], [-1.42, 5.46, 21.59], [-3.38, 5.16, 21.02], [-7.67, -1.99, 21.04], [-8.24, -3.49, 20.32], [-5.98, -2.1, 20.33], [-3.22, -2.79, 31.18], [-1.54, -0.7, 31.18], [-3.29, -1.01, 30.46], [-1.79, 9.35, 30.46], [-2.36, 7.67, 29.74], [-8.02, 2.12, 29.74], [-0.45, -0.38, 28.8], [-2.76, -1.75, 28.8], [-0.51, 1.39, 28.08], [-3.01, 8.3, 28.08], [-3.57, 6.62, 27.36], [-9.24, 1.07, 27.36], [-1.66, -1.43, 26.42], [-7.96, -6.25, 26.42], [-1.73, 0.34, 25.7], [-4.22, 7.25, 25.7], [-8.82, 2.12, 24.98], [-2.47, 6.88, 24.99], [-2.85, -2.5, 24.01], [-1.21, -0.37, 24.01], [-2.93, -0.77, 23.31], [-9.48, 2.76, 23.31], [-2.09, 7.94, 22.64], [-3.72, 5.8, 22.65], [-0.12, -0.09, 21.58], [-2.41, -1.46, 21.59], [-4.37, -1.73, 21.03], [-2.67, 8.37, 21.01], [-3.25, 6.84, 20.31], [-8.99, 1.38, 20.3], [-7.21, -6.24, 31.18], [-5.53, -4.15, 31.18], [-7.28, -4.47, 30.46], [-5.78, 5.9, 30.46], [-6.34, 4.21, 29.74], [-4.04, 5.58, 29.74], [-4.44, -3.84, 28.8], [-6.75, -5.2, 28.8], [-4.5, -2.06, 28.08], [-6.99, 4.84, 28.08], [-7.56, 3.16, 27.36], [-5.25, 4.53, 27.36], [-5.65, -4.89, 26.42], [-3.97, -2.8, 26.42], [-5.72, -3.12, 25.7], [-8.21, 3.79, 25.7], [-4.83, 5.57, 24.99], [-6.46, 3.43, 24.98], [-6.84, -5.96, 24.01], [-5.2, -3.82, 24.0], [-6.92, -4.23, 23.31], [-5.49, 6.21, 23.31], [-6.07, 4.49, 22.64], [-7.71, 2.36, 22.65], [-4.09, -3.55, 21.57], [-6.41, -4.91, 21.57], [-8.36, -5.22, 21.01], [-6.66, 4.94, 21.01], [-7.21, 3.38, 20.3], [-4.95, 4.8, 20.31]], "largest_force_eV_per_A": 0.074}, "notes_on_the_results": {"warnings": ["ZrTe₂ has few states at its Fermi level, which its faces, strain or doping can therefore move, and it's calculated without spin–orbit coupling."]}, "run_times": ["structure search with the learned potential PET-MAD and D3 (162 atoms): 168 s on 16 vCPUs (AMD EPYC).", "r²SCAN+rVV10 relaxation of a slab in our DFT code, 3 runs (42 to 162 atoms): 17 to 2,674 s each on 16 vCPUs (AMD EPYC, Intel Xeon).", "r²SCAN+rVV10 single point of a slab in our DFT code (162 atoms): 509 s on 60 vCPUs (Intel Xeon).", "r²SCAN+rVV10 single point of a slab in our DFT code, 2 runs (42 to 120 atoms): 24 to 460 s each on 16 vCPUs (AMD EPYC, Intel Xeon)."]}